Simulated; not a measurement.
{"material": "amorphous Al₅₂Ca₃₉Ge₉ oxide", "family": "silicate glasses and oxynitrides", "design": {"base": "Al", "second": "Ge", "second_percent": 9, "third": "Ca", "third_percent": 39, "fourth": null, "fourth_percent": 0, "nitrogen": 0}, "nominal_atomic_percent": {"Al": 22.13, "Ca": 16.6, "Ge": 3.83, "O": 57.45}, "method": "One cell of this glass, which learned potentials quenched from the melt and DFT then relaxed. One cell's values scatter about the glass's. Springs kept the hot anions from pairing. So fast a quench leaves more disorder than a real glass has, and the composition may really crystallise or unmix. VASP then calculated the cells in r²SCAN+rVV10 at one k-point, without spin. A cell counts as relaxed if no force is over 0.15 eV/Å. A learned potential proposes how the ions follow a strain or a field, and directions in which it slides are pinned. That can leave one cell's modulus a fifth too high. The moduli are Voigt's averages, an upper bound. Neighbours are counted within 1.32 times the cation's usual distance to its three nearest anions, and their means are over the cations. The mean bond length averages each kind of bond's median. The formation energy is from the elements' crystals and molecules, whose runs had their own cutoff and k-meshes, with no correction. The electrons' responses are plain r²SCAN's. The spectrum is of independent electrons on a finer mesh, with the empty bands raised by HSE06's shift. Tauc's line is fitted where α is 30,000 to 200,000 per cm, and no gap is given where it ends well below the cells' lowest transitions. The index is at 633 nm, from ε∞ in a finite field, with that spectrum's dispersion.", "check_against_measurements": {"summary": "Against measurements on dense films and bulk glasses of oxides and oxynitrides, this method's mean error, and its root-mean-square error in a change, were: density 1% low and 5% (45 cases); Young's modulus 18% low and 21% (29 cases); index 1% high and 3% (34 cases); dielectric constant κ 3% low and 37% (76 cases); Tauc gap 13% low and 23% (31 cases, and 1 with no value). Over amorphous materials of all sorts, they were 1% high and 2% for 50 bond lengths, and 1% high and 13% for 53 coordination numbers. No formation energy or thermal conductivity was compared.", "properties": {"density": {"bar": "met", "least_change_taken_as_resolved": "12%"}, "Young's modulus": {"bar": "missed, with an error in a change of 21% (23% among films), against a bar of 11% and 64% for predicting no change", "least_change_taken_as_resolved": "26%"}, "refractive index": {"bar": "missed, with an error in a change of 4.1% among films, against a bar of 3.5% and 19% for predicting no change", "least_change_taken_as_resolved": "7%"}, "dielectric constant κ": {"bar": "missed, with an error in a change of 37% (45% among films), against a bar of 15% and 90% for predicting no change", "least_change_taken_as_resolved": "57%"}, "Tauc gap": {"bar": "missed, with an error in a change of 23%, against a bar of 9% and 39% for predicting no change", "least_change_taken_as_resolved": "26%"}, "mean bond length": {"bar": "missed, with an error in a change of 2.7% among films, against a bar of 2% and 22% for predicting no change", "least_change_taken_as_resolved": "4%"}, "mean coordination number": {"bar": "missed, with an error in a change of 13% (15% among films), against a bar of 10% and 69% for predicting no change", "least_change_taken_as_resolved": "17%"}}}, "atoms_in_the_cell": {"Al": 22, "Ca": 16, "Ge": 4, "O": 57}, "density_g_per_cm3": 3.061, "youngs_modulus_gpa": 97.881, "mean_coordination": 4.881, "mean_bond_length_angstrom": 2.076, "formation_energy_ev_per_atom": -3.104, "static_dielectric_constant": 9.022, "refractive_index": 1.688, "tauc_gap_ev": 5.178, "bulk_modulus_gpa": 73.477, "shear_modulus_gpa": 38.295, "electronic_dielectric_constant": 2.793, "hse06_gap_between_levels_at_gamma_ev": 4.908, "failures": [], "structure_from_the_learned_potential": {"cubic_cell_side_angstrom": 10.986, "positions_angstrom": {"Al": [[3.386, 6.687, 4.975], [2.386, 8.33, 10.769], [6.666, 1.668, 4.042], [5.772, 3.363, 6.456], [0.191, 4.514, 7.638], [3.423, 5.015, 7.248], [8.763, 6.392, 7.929], [0.866, 1.46, 6.884], [3.113, 10.978, 0.208], [0.843, 10.538, 9.235], [7.465, 3.028, 1.104], [9.306, 4.692, 10.216], [5.585, 10.336, 2.102], [5.773, 7.332, 6.87], [1.23, 7.113, 3.843], [7.063, 1.911, 8.997], [7.011, 8.604, 10.759], [6.783, 4.584, 3.644], [4.866, 1.871, 0.259], [9.997, 7.629, 10.549], [2.986, 8.802, 2.824], [9.89, 9.921, 6.888]], "Ca": [[8.455, 0.015, 10.869], [8.893, 2.061, 6.76], [10.327, 4.542, 2.175], [0.98, 10.096, 4.801], [3.769, 1.234, 7.851], [6.017, 5.271, 9.456], [4.529, 5.673, 1.137], [8.314, 9.971, 4.42], [10.86, 2.122, 10.345], [0.378, 10.007, 1.461], [3.729, 1.136, 4.203], [7.771, 6.385, 1.407], [1.353, 3.712, 4.654], [1.31, 5.536, 10.376], [9.075, 6.519, 4.919], [0.609, 7.485, 7.242]], "Ge": [[9.517, 1.463, 3.176], [5.871, 7.59, 3.655], [2.362, 2.725, 1.437], [6.787, 10.07, 7.867]], "O": [[0.672, 8.021, 10.891], [6.482, 4.498, 5.334], [10.688, 4.162, 9.267], [8.701, 8.411, 0.427], [8.136, 5.312, 9.129], [5.573, 1.942, 5.396], [8.743, 1.493, 9.051], [10.685, 2.696, 3.375], [9.852, 7.408, 8.832], [6.068, 0.634, 8.236], [10.672, 10.829, 10.515], [3.947, 1.048, 10.039], [3.004, 6.949, 3.232], [8.352, 1.516, 4.564], [10.171, 10.819, 3.241], [7.484, 6.952, 6.894], [0.244, 9.563, 7.947], [10.533, 0.474, 6.262], [6.606, 4.545, 0.636], [7.534, 7.986, 3.749], [5.568, 9.033, 7.241], [7.518, 9.418, 9.29], [0.182, 3.084, 6.656], [8.385, 5.135, 3.212], [4.669, 6.221, 7.673], [2.862, 9.392, 1.141], [1.058, 8.576, 2.983], [10.045, 5.656, 6.885], [5.017, 7.364, 5.201], [6.936, 3.149, 7.776], [3.111, 6.768, 10.74], [5.801, 5.974, 2.963], [9.074, 3.458, 0.413], [6.567, 2.988, 2.83], [0.227, 5.744, 3.893], [2.669, 2.801, 3.124], [1.819, 1.102, 0.866], [4.461, 0.593, 1.486], [4.275, 3.494, 7.472], [6.551, 9.965, 0.748], [3.904, 3.307, 0.686], [1.935, 7.597, 5.443], [8.441, 1.469, 1.771], [8.16, 10.363, 6.78], [1.141, 3.804, 0.809], [2.396, 9.87, 9.813], [9.927, 5.976, 0.285], [6.558, 2.041, 10.753], [2.292, 1.255, 5.942], [3.109, 5.08, 5.513], [1.774, 5.305, 7.949], [1.233, 1.169, 8.575], [6.293, 0.038, 3.531], [6.174, 7.113, 10.88], [10.065, 8.676, 5.643], [4.929, 8.706, 2.666], [2.988, 10.146, 3.889]]}}, "structure_relaxed_by_dft": {"cubic_cell_side_angstrom": 10.976, "positions_angstrom": {"Al": [[3.388, 6.671, 4.971], [2.393, 8.32, 10.751], [6.664, 1.663, 4.049], [5.767, 3.363, 6.46], [0.183, 4.511, 7.627], [3.414, 5.005, 7.245], [8.747, 6.407, 7.917], [0.858, 1.465, 6.878], [3.115, 10.967, 0.208], [0.841, 10.533, 9.225], [7.459, 3.02, 1.107], [9.297, 4.693, 10.201], [5.574, 10.329, 2.106], [5.763, 7.332, 6.858], [1.227, 7.107, 3.838], [7.058, 1.913, 8.997], [6.997, 8.597, 10.757], [6.774, 4.574, 3.641], [4.864, 1.874, 0.264], [9.991, 7.632, 10.535], [2.992, 8.791, 2.821], [9.886, 9.911, 6.879]], "Ca": [[8.443, 0.012, 10.858], [8.885, 2.058, 6.759], [10.322, 4.539, 2.169], [0.994, 10.09, 4.805], [3.757, 1.219, 7.845], [6.008, 5.263, 9.452], [4.52, 5.674, 1.137], [8.319, 9.955, 4.416], [10.833, 2.121, 10.352], [0.382, 10.002, 1.46], [3.73, 1.135, 4.212], [7.76, 6.366, 1.392], [1.346, 3.707, 4.654], [1.301, 5.529, 10.363], [9.074, 6.496, 4.902], [0.601, 7.479, 7.23]], "Ge": [[9.519, 1.461, 3.172], [5.872, 7.58, 3.646], [2.354, 2.72, 1.441], [6.775, 10.061, 7.854]], "O": [[0.676, 8.021, 10.878], [6.473, 4.497, 5.333], [10.673, 4.152, 9.254], [8.688, 8.401, 0.428], [8.126, 5.336, 9.129], [5.575, 1.939, 5.404], [8.739, 1.487, 9.047], [10.689, 2.696, 3.367], [9.84, 7.424, 8.816], [6.065, 0.641, 8.233], [10.654, 10.81, 10.503], [3.949, 1.049, 10.031], [3.007, 6.94, 3.229], [8.352, 1.52, 4.56], [10.173, 10.803, 3.24], [7.475, 6.97, 6.878], [0.266, 9.561, 7.923], [10.519, 0.476, 6.248], [6.585, 4.532, 0.634], [7.54, 7.972, 3.741], [5.545, 9.036, 7.214], [7.498, 9.395, 9.279], [0.174, 3.085, 6.64], [8.376, 5.116, 3.197], [4.669, 6.209, 7.656], [2.882, 9.374, 1.136], [1.067, 8.575, 2.978], [10.027, 5.656, 6.88], [5.014, 7.357, 5.192], [6.928, 3.159, 7.784], [3.106, 6.75, 10.716], [5.799, 5.96, 2.957], [9.06, 3.47, 0.418], [6.566, 2.975, 2.829], [0.225, 5.735, 3.892], [2.667, 2.803, 3.132], [1.812, 1.093, 0.868], [4.453, 0.601, 1.494], [4.265, 3.484, 7.476], [6.538, 9.958, 0.751], [3.895, 3.305, 0.683], [1.936, 7.585, 5.438], [8.451, 1.466, 1.757], [8.157, 10.358, 6.774], [1.127, 3.795, 0.807], [2.391, 9.87, 9.809], [9.931, 5.977, 0.276], [6.556, 2.031, 10.75], [2.285, 1.25, 5.939], [3.107, 5.065, 5.509], [1.766, 5.301, 7.939], [1.219, 1.178, 8.572], [6.294, 0.035, 3.531], [6.154, 7.108, 10.885], [10.058, 8.663, 5.634], [4.927, 8.701, 2.666], [2.993, 10.137, 3.888]]}}, "run_times": ["melt and quench on the learned potential PET-MAD-S 1.6 (with VASP's single points, to correct its pressure), 6 runs (98 to 101 atoms): 3,943 to 7,319 s each on 4 vCPUs (AMD EPYC, Intel Xeon).", "r²SCAN+rVV10 relaxation in VASP, 6 runs (98 to 101 atoms): 380 to 1,395 s each on 16 vCPUs (AMD EPYC, Intel Xeon).", "r²SCAN response to a field in VASP, 4 runs (99 to 101 atoms): 1,224 to 2,472 s each on 16 vCPUs (AMD EPYC, Intel Xeon).", "r²SCAN+rVV10 force constants in VASP, 4 runs (99 to 101 atoms): 1,321 to 1,486 s each on 16 vCPUs (AMD EPYC).", "r²SCAN+rVV10 elastic constants in VASP, 5 runs (98 to 101 atoms): 1,530 to 2,615 s each on 16 vCPUs (AMD EPYC, Intel Xeon).", "HSE06 levels in VASP, 4 runs (99 to 101 atoms): 141 to 243 s each on 16 vCPUs (AMD EPYC).", "r²SCAN optical spectrum in VASP, 4 runs (99 to 101 atoms): 623 to 701 s each on 16 vCPUs (AMD EPYC, Intel Xeon).", "r²SCAN+rVV10 elastic constants in VASP, with no result: 1,983 s on 16 vCPUs (AMD EPYC)."]}